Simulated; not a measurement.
{"formula": "CaMg2Ga2N4", "space_group": "Cm", "property": "effective masses", "method": {"name": "r²SCAN without spin–orbit coupling or phonons, as the bare bands' conductivity masses, averaged over each edge's carriers at 300 K", "program": "The DFT code and BoltzTraP2 26.3.1", "known_error": "In our tests against HSE06 with spin–orbit coupling, r²SCAN's mean masses were 8% off for the electrons of 12 semiconductors and 13% off for the holes of nine, which were mostly too light."}, "notes": ["A carrier's mass is the harmonic mean over directions.", "The distance to the next band is the least at one k-point, among the states within 0.1 eV of the edge.", "The remaining notes are on the crystal's structure and ground state.", "The gap in r²SCAN is typically 20 to 30% too narrow, by our tests."], "structure": {"cell": {"a": 11.35, "b": 3.291, "c": 8.157, "beta": 132.48}, "sites": [["Ca", "2a", 0, 0, 0], ["Mg", "2a", 0.2049, 0, 0.8536], ["Mg", "2a", 0.6699, 0, 0.4882], ["Ga", "2a", 0.4126, 0, 0.6173], ["Ga", "2a", 0.8525, 0, 0.2175], ["N", "2a", 0.2808, 0, 0.6911], ["N", "2a", 0.4386, 0, 0.1908], ["N", "2a", 0.6272, 0, 0.9137], ["N", "2a", 0.8484, 0, 0.4473]], "relaxed_in": "r²SCAN", "starting_structure": "a calculated one, made by putting other elements into a structure from the Materials Project or the Crystallography Open Database and relaxing it with the learned potential PET-OMat"}, "values": {"electron_mass_mₑ": 0.23, "electron_masses_by_direction_mₑ": {"at 20° from the normal to the ab plane": 0.2, "along b": 0.23, "along [10−1]": 0.27}, "electron_density_of_states_mass_mₑ": 0.22, "effective_density_of_conduction_states_at_300_K_per_cm3": 2.7e+18, "conduction_bottom_at": "Γ", "distance_to_the_next_conduction_band_eV": 1.99, "hole_mass_mₑ": 2.2, "hole_masses_by_direction_mₑ": {"along b": 1.3, "at 12° from the normal to the bc plane": 2.6, "at 12° from c": 4.6}, "hole_density_of_states_mass_mₑ": 6.3, "effective_density_of_valence_states_at_300_K_per_cm3": 4e+20, "valence_top_at": "Γ", "distance_to_the_next_valence_band_eV": 0.01}, "ground_state": {"method": "r²SCAN", "program": "dft", "energy_above_hull_meV_per_atom": 14, "magnetic_order": "none"}, "run_times": {"this_property": ["r²SCAN single point with band energies, 2 runs (9 atoms, 81 k-points): 14 s (bands at 1 k-point) and 29 s (bands at 148 k-points) on 4 vCPUs (AMD EPYC).", "r²SCAN single point with band energies, 4 runs (9 atoms, 81 k-points): from 7 s (bands at 261 k-points) to 12 s (bands at 320 k-points) on 16 vCPUs (AMD EPYC), summing to 34 s.", "BoltzTraP2, band interpolation and Boltzmann transport (9 atoms, 6 bands, 662 irreducible k-points): 14 s on 4 vCPUs (AMD EPYC).", "Together these used 13 vCPU-minutes."]}}